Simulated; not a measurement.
{"formula": "Cu3V(PO4)4", "space_group": "Pm", "property": "Bader charges", "method": {"name": "r²SCAN, with Bader's analysis of the density", "program": "our DFT code", "known_error": "In our tests on over 100 crystals, our DFT code's and VASP's mean charges of an element differed by 0.01 e in the median, and by about 0.3 e at most, in perchlorates, where our DFT code's match a calculation with all the electrons."}, "notes": ["Sites are numbered by element in the order of the structure's list, and are given only where an element's atoms differ by 0.05 e or more.", "A Bader charge is not an oxidation state: in a salt it's usually smaller, and in an alloy it also counts how the atoms share the space.", "Our own script averages the atoms' charges, and gives any maximum of the density on a bond between two like atoms of a non-metal or metalloid to those atoms.", "Electrons between the atoms, as in an electride, count as an atom's unless the density has a maximum there.", "The remaining notes are on the crystal's structure and ground state.", "Without a U, r²SCAN can turn an insulating oxide or halide with moments into a metal.", "r²SCAN can give a metal moments that are too large, or that the real one lacks, and can choose the wrong order."], "caution": "The crystal's structure or ground state is in some doubt; see the notes after the results.", "structure": {"cell": {"a": 4.777, "b": 5.793, "c": 9.631, "beta": 90.27}, "sites": [["Cu", "1a", 0, 0, 0], ["Cu", "1a", 0.3537, 0, 0.51], ["Cu", "1b", 0.5218, 0.5, 0.9488], ["V", "1b", 0.8923, 0.5, 0.4468], ["P", "1a", 0.547, 0, 0.8191], ["P", "1a", 0.8621, 0, 0.3147], ["P", "1b", 0.3154, 0.5, 0.6326], ["P", "1b", 1.0474, 0.5, 0.1255], ["O", "1a", 0.1754, 0, 0.3375], ["O", "1a", 0.2327, 0, 0.8408], ["O", "1a", 0.5949, 0, 0.6618], ["O", "1a", 0.7714, 0, 0.1658], ["O", "1b", 0.0908, 0.5, 0.2926], ["O", "1b", 0.2866, 0.5, 0.7855], ["O", "1b", 0.6205, 0.5, 0.5841], ["O", "1b", 0.7329, 0.5, 0.1138], ["O", "2c", 0.1995, 0.2895, 0.0671], ["O", "2c", 0.1495, 0.3024, 0.5565], ["O", "2c", 0.7058, 0.2052, 0.8889], ["O", "2c", 0.7286, 0.216, 0.3925]], "relaxed_in": "r²SCAN", "starting_structure": "a calculated one from the Alexandria database"}, "values": {"mean_charges_e": {"Cu": 1.43, "V": 2.37, "P": 3.86, "O": -1.38}, "charges_of_unlike_sites_e": {"Cu1": 1.5, "Cu2": 1.34, "Cu3": 1.44, "O1": -1.43, "O2": -1.42, "O3": -1.42, "O4": -1.43, "O5": -1.22, "O6": -1.45, "O7": -1.37, "O8": -1.42, "O9": -1.41, "O10": -1.36, "O11": -1.37, "O12": -1.33}, "mean_basin_volumes_Å3": {"Cu": 8.8, "V": 6.7, "P": 2.8, "O": 13.9}}, "ground_state": {"method": "r²SCAN", "program": "our DFT code", "energy_above_hull_meV_per_atom": 86, "magnetic_order": "ferrimagnetic", "kind_of_order_is_decided_in_this_method": false}, "notes_on_the_results": {"notes": ["The remaining notes are on the crystal's structure and ground state.", "The crystal's relaxation moved far from the starting structure.", "The magnetic order is undecided, since the lowest states are too close to rank with confidence."]}, "run_times": {"this_property": ["Our DFT code, r²SCAN single point with Bader charges (24 atoms, 384 k-points, spin-polarised): 2.9 min on 16 vCPUs (AMD EPYC)."]}}